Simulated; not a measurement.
{"formula": "Fe2TiGe", "space_group": "P4/mmm", "property": "orbital make-up of the electronic states", "method": {"name": "r²SCAN, with Löwdin's projections of the states", "program": "our DFT code", "known_error": "In our tests on 61 crystals, our DFT code and VASP agreed within 0.05 eV on a centre and 1 point on a share nine times in ten, but another choice of orbitals often changes a share by 10 to 60% of itself, and typically moves a centre by 0.1 eV, or by 0.3 for an early metal's d and 0.7 for a metal's p."}, "notes": ["Our DFT code projects the states on free atoms' orbitals, made orthogonal by Löwdin's method, and our own script averages over energy, so counts and shares are approximate.", "A shell's centre is the mean energy of the middle 80% of its filled states, over all its element's atoms, and its marks are the means around their 10% and 90% points. Its count includes its share of the bonds, so a formally empty shell has one too.", "Energies are from the Fermi level, and states are counted down to −12 eV, or −17 for Ti 3d, Ge 4s and Ge 4p. A shell may have gaps between its marks, so its centre is a mean and needn't be a level. Weight in a distant band can pull a mark far out, and the centre too.", "Densities of states are of both spins, and are converged to about 5%, except beside narrow peaks and in dips. Those at the Fermi level are averaged over about 0.1 eV, so beside a steep edge they take in its tail.", "The rest of the states lies in shells that aren't named, such as most elements' outer s, or in no orbital, as between the atoms. Most metals' empty p shells aren't projected on, so their neighbours' counts and shares take in part of that weight.", "The remaining notes are on the crystal's structure and ground state.", "r²SCAN puts the magnetic metals Cr, Fe and Co too low in energy beside many of their compounds, so one that has been made can seem unstable, most of all where that element is among its competing phases.", "r²SCAN can give a metal moments that are too large, or that the real one lacks, and can choose the wrong order."], "caution": "The crystal's structure or ground state is in some doubt; see the notes after the results.", "values": {"filled_shells": {"Fe 3d": {"electrons_per_atom": 6.7, "centre_eV": -2.53, "lower_mark_eV": -4.3, "upper_mark_eV": -0.7}, "Ti 3d": {"electrons_per_atom": 3.0, "centre_eV": -2.03, "lower_mark_eV": -5.1, "upper_mark_eV": -0.3}, "Ge 4s": {"electrons_per_atom": 1.5, "centre_eV": -9.33, "lower_mark_eV": -10.6, "upper_mark_eV": -4.3}, "Ge 4p": {"electrons_per_atom": 3.4, "centre_eV": -3.62, "lower_mark_eV": -5.8, "upper_mark_eV": -0.8}}, "states_at_the_fermi_level_per_eV_per_atom": 0.47, "mean_states_per_eV_per_atom_in_ranges_from_the_fermi_level": {"−1.5 to 0 eV": 0.92, "−0.3 to 0 eV": 0.71, "0 to 0.3 eV": 0.42, "0 to 1.5 eV": 0.6}, "shares_at_the_fermi_level_percent": {"Fe 3d": 45, "Ti 3d": 33, "Ge 4p": 10, "Ge 4s": 1, "the rest": 11}, "states_at_the_fermi_level_per_eV_per_atom_of_its_element": {"Fe 3d": 0.43, "Ti 3d": 0.63, "Ge 4s": 0.013, "Ge 4p": 0.2}}, "structure": {"cell": {"a": 3.73, "c": 3.888}, "sites": [["Fe", "2e", 0, 0.5, 0.5], ["Ti", "1a", 0, 0, 0], ["Ge", "1c", 0.5, 0.5, 0]], "relaxed_in": "r²SCAN", "starting_structure": "a calculated one from the Open Quantum Materials Database"}, "ground_state": {"method": "r²SCAN", "program": "our DFT code", "energy_above_hull_meV_per_atom": 127, "magnetic_order": "ferrimagnetic"}, "notes_on_the_results": {"notes": ["Within 1.5 eV of the Fermi level the density of states, per eV and atom and averaged over about 0.1 eV, is highest (1.30) at −0.55 eV. It stays above half of that from −1.83 to −0.12 eV, which reaches beyond those 1.5 eV. Within 1.5 eV of the Fermi level it is lowest (0.37) at +0.30 eV.", "The remaining notes are on the crystal's structure and ground state.", "The crystal's relaxation moved far from the starting structure.", "Another structure of this formula, one from the Materials Project in space group Fm-3m, lies 32 meV per atom below the crystal."]}, "run_times": {"this_property": ["Our DFT code, r²SCAN single point with density of states (4 atoms, 900 k-points, 5,508-point k-mesh for the density of states, spin-polarised): 67 s on 4 vCPUs (AMD EPYC)."]}}